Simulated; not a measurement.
{"formula": "Mg4CoSn", "space_group": "Immm", "property": "magnetic moments under pressure", "method": {"name": "r²SCAN, from cells of slightly less and more volume with the shape and atoms relaxed, at 0 K", "program": "dft", "known_error": "In our tests of r²SCAN on three strongly magnetic metals, the net moment's fall with pressure was within 12% of the measured one in two of them, but three times too small in YFe₂, and in 29 crystals whose d ln m/d ln V was 1 or more, another meta-GGA found no magnetic order in half, and typically differed by a factor of two in the rest."}, "notes": ["The values leave out spin–orbit coupling.", "The remaining notes are on the crystal's structure and ground state.", "r²SCAN puts the magnetic metals Cr, Fe and Co too low in energy beside many of their compounds, so one that has been made can seem unstable, most of all where that element is among its competing phases.", "r²SCAN can give a metal moments that are too large, or that the real one lacks, and can choose the wrong order."], "values": {"log_moment_slope_with_log_volume": 0.71, "hydrostatic_bulk_modulus_GPa": 49.0}, "structure": {"cell": {"a": 4.887, "b": 7.438, "c": 13.58}, "sites": [["Mg", "4g", 0, 0.298, 0], ["Mg", "4i", 0, 0, 0.1744], ["Mg", "8l", 0, 0.2695, 0.3701], ["Co", "4e", 0.2558, 0, 0], ["Sn", "4j", 0.5, 0, 0.3159]], "relaxed_in": "r²SCAN", "starting_structure": "a calculated one from the Alexandria database"}, "ground_state": {"method": "r²SCAN", "program": "dft", "energy_above_hull_meV_per_atom": 84, "magnetic_order": "ferromagnetic"}, "notes_on_the_results": {"notes": ["With 2% less and more volume (steps of 0.02 in ln V), and the shape and atoms relaxed, in the same magnetic order, the pressure changes by +1.02 and −0.94 GPa, which is a bulk modulus of 49.0 GPa. Each 1% of volume changes a by 0.31%, b by 0.48% and c by 0.22%.", "The integral of the spin density's size, which is 0.31 μB per atom, changes by −1.41% when squeezed and by +1.42% when stretched, so d ln m/d ln V is 0.71. The net moment doesn't change."]}, "run_times": {"this_property": ["r²SCAN relaxation in a fixed cell, 6 runs (12 atoms, 432 k-points, spin-polarised): from 20 s (2 steps) to 71 s (3 steps) on 16 vCPUs, summing to 3.9 min."]}}